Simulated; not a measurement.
{"formula": "Cu6SnWSe8", "space_group": "F-43m", "property": "point defect", "of": {"defect": "Sn on Cu's site"}, "method": {"name": "DD-RSH-CAM supercell at one k-point, with the atoms held where r²SCAN left them after a search in PBEsol, and corrected for its size", "program": "VASP 6.6.1, with our DFT code for the band gap and the permittivities, and pydefect 0.10.1 for the correction"}, "notes": ["Those differ slightly, which adds to the error of any difference between the runs, and can by itself fail a check.", "Charges from +3 to +1 were calculated, in a supercell of 64 atoms whose images lie 11.3 Å apart. There, at one mean-value k-point, away from Γ, VASP relaxed twelve defect structures with PBEsol, and then, with r²SCAN, the best at each charge that the defect held. A relaxation stops, often at its first step in the second functional, once it is predicted to gain under 4 meV more in the first or 8 meV in the second, and that gain is counted. One that runs out of steps may have up to 50 meV left. The size correction (after Kumagai and Oba) uses a static permittivity of 9.5, from our DFT code's perturbation theory with r²SCAN. That functional gives this crystal a direct gap of only 0.38 eV, so the permittivity is a rough one, from a coarse k-mesh that avoids the points of high symmetry.", "Only the nearest neighbours are listed, so longer bonds may be left out.", "A shallow level's depth isn't the hybrid's own, since the model takes its mass and permittivity from the study in r²SCAN.", "The remaining notes are on the crystal's structure and ground state.", "r²SCAN puts Cu's and Ag's filled d levels too high, so such a compound's gap is typically 0.6 to 1.1 eV too narrow, and can close."], "caution": "Some of these results are doubtful; see the notes after them.", "structure": {"cell": {"a": 11.293}, "sites": [["Cu", "24f", 0.2468, 0, 0], ["Sn", "4c", 0.25, 0.25, 0.25], ["W", "4a", 0, 0, 0], ["Se", "16e", 0.3816, 0.3816, 0.3816], ["Se", "16e", 0.8775, 0.8775, 0.8775]], "relaxed_in": "r²SCAN", "starting_structure": "a calculated one from the Open Quantum Materials Database"}, "values": {"host_band_gap_eV": 1.45, "stable_charges": [1, 0], "further_charges_may_be_stable": true, "transition_levels": [{"charges": "+1/0", "above_valence_band_eV": 1.43, "below_conduction_band_eV": 0.02, "kind": "shallow donor"}]}, "ground_state": {"method": "r²SCAN", "program": "our DFT code", "energy_above_hull_meV_per_atom": 0, "magnetic_order": "none"}, "notes_on_the_results": {"notes": ["VASP then ran DD-RSH-CAM on three of the defect's structures and on the perfect cell, with the atoms held. Those are the states that were stable in r²SCAN or might become so, and the hybrid hasn't tested any other charge. The valence-band top is the perfect cell's highest level, moved by r²SCAN's step from its k-point to the true top, and the gap of 1.5 eV is DD-RSH-CAM's by our DFT code. These values leave out spin–orbit coupling, which narrows the ground state's gap by 0.03 eV. DD-RSH-CAM's share of exact exchange falls from 100% at short range to 11% at long range, which is the inverse of the crystal's electronic permittivity, and is half way between at 0.4 Å. Where a band edge is made of d levels whose shell isn't full, DD-RSH-CAM's gap can be far too wide: by 1 to 3 eV in the monoxides from MnO to NiO (Liu et al., 2020, J. Phys.: Condens. Matter 32, 015502). In our tests it is 0.7 eV too wide in TiO₂, whose shell is empty, and in LiCoO₂, whose cobalt has no moment, it is 6.5 eV where HSE06 gives 4.2. In our tests DD-RSH-CAM gives Cu₂O its measured gap, but makes those of CuCl, CuBr and CuI 0.5 to 0.8 eV too wide.", "As the Fermi level rises through the gap, the defect's charge goes from +1 to 0. (+1/0) is shallow: no supercell had that charge, and a hydrogen-like model with a calculated band mass of 0.15 free-electron masses binds it by roughly 0.023 eV. No negative state was found to be stable in the gap.", "Counting from the valence-band top, the study from r²SCAN's energies, in HSE06's gap of 1.1 eV, has (+1/0) shallow, about 0.023 eV from the conduction-band bottom by a hydrogen-like model.", "At a charge of +1, it has 6 Se at 2.72 to 3.31 Å and 2 Cu at 2.91 Å, where Cu had 4 Se at 2.42 Å and 1 W at 2.79 Å (of which 1 W is now 4.11 Å away and 1 Se is now 3.91 Å away), and lies 1.8 Å off the site.", "At a charge of +2, DD-RSH-CAM leaves a force of 0.8 eV/Å, net of any in the perfect cell, on an atom of a localised state that misses being stable by 0.18 eV, so that state might gain up to some tenths of an eV by relaxing.", "No run was made at a charge of 0, so a deeper state there isn't ruled out. No run was made at a negative charge, since the search stops where PBEsol shows no level of the defect's own for more electrons, so such a state isn't ruled out.", "The remaining notes are on the crystal's structure and ground state.", "The ground state's band edges weren't searched for again with spin–orbit coupling, so its gap with that may be too wide."], "on_the_method": {"known_error": "This sort of defect wasn't checked systematically, but donors' levels deeper than 0.1 eV were 0.4 eV from measured ones on average, and anion vacancies' 0.2 eV."}}, "run_times": {"this_property": ["Our DFT code, r²SCAN DFPT permittivity and Born charges with their ground state (16 atoms, 5×5×5 k-mesh, further k-points of its own for the field's response): 83 s on 16 vCPUs (AMD EPYC).", "Our DFT code, RPA@r²SCAN dielectric matrix at one q-point with its ground state (16 atoms, 1 k-point, 1,502 empty bands, 150 eV screening cutoff): 34 s on 16 vCPUs (AMD EPYC).", "Our DFT code, DD-RSH-CAM single point (16 atoms, 4×4×4 k-mesh): 2.2 min on 16 vCPUs (AMD EPYC).", "Our DFT code, r²SCAN single point (16 atoms, 3×3×3 k-mesh): 7 s on 4 vCPUs (AMD EPYC).", "Our DFT code, HSE06 single point (16 atoms, 4×4×4 k-mesh): 77 s on 16 vCPUs (AMD EPYC).", "Our DFT code, r²SCAN single point with band energies (16 atoms, 4×4×4 k-mesh, bands at 4 k-points): 15 s on 4 vCPUs (AMD EPYC).", "Our DFT code, r²SCAN DFPT permittivity and Born charges with their ground state (16 atoms, 3×3×3 k-mesh): 2.1 min on 16 vCPUs (AMD EPYC).", "Our DFT code, r²SCAN DFPT Γ-point phonons with their ground state (16 atoms, 3×3×3 k-mesh): 19 min on 16 vCPUs (AMD EPYC).", "pydefect, finite-size charge corrections, 18 runs: 2 to 4 s each on 4 vCPUs (AMD EPYC), summing to 52 s.", "Its runs, timed or not, include those on the perfect crystal, and the semilocal search for the defect's structures."]}}